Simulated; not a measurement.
{"formula": "Zn3In2O6", "space_group": "P1", "property": "spin–orbit splittings at the band edges", "method": {"name": "r²SCAN with spin–orbit coupling", "program": "dft", "known_error": "In our tests on 11 semiconductors with no atom heavier than tellurium, r²SCAN's split-off energies were typically 5% under the measured ones (in Carrier and Wei, arXiv:cond-mat/0403409), while its gaps are usually too narrow, and its spin splittings have had only one test against measurement (Sakano et al., arXiv:1205.3005)."}, "notes": ["The bands, and so the gap, were made self-consistent with spin–orbit coupling, with no atom moved.", "Coordinates of k are in the reciprocal axes of the conventional cell.", "The remaining notes are on the crystal's structure and ground state.", "The gap of an oxide of Zn, Cd, In or tetravalent Sn in r²SCAN is often half the real one."], "caution": "Some of these results are doubtful; see the notes after them.", "values": {"r²SCAN_gap_without_the_coupling_eV": 1.22, "r²SCAN_gap_with_the_coupling_eV": 1.18, "valence_top_at": "zone-boundary point k = (0, 0, 0.5)", "conduction_bottom_at": "Γ", "valence_spin_splitting_meV": 0, "valence_spin_splitting_coefficient_α_eV_Å": 0.05, "conduction_spin_splitting_meV": 0, "conduction_spin_splitting_coefficient_α_eV_Å": "under 0.05"}, "measured": ["Measured on In2O3(ZnO)3 (lamellar, wurtzite-type ZnO slabs interspersed with InO3 lamella, R-3m): band gap 2.6 eV."], "structure": {"cell": {"a": 5.816, "b": 6.728, "c": 14.282, "alpha": 83.35, "beta": 85.96, "gamma": 90.04}, "sites": [["Zn", "1a", 0, 0, 0], ["Zn", "1a", -0.0005, 0.488, 0.01], ["Zn", "1a", 0.0608, 0.1035, 0.6078], ["Zn", "1a", 0.1931, 0.7892, 0.8185], ["Zn", "1a", 0.262, 0.8922, 0.4332], ["Zn", "1a", 0.2618, 0.3894, 0.4301], ["Zn", "1a", 0.5024, 0.2494, 1.0027], ["Zn", "1a", 0.5632, 0.338, 0.6098], ["Zn", "1a", 0.6986, 0.5472, 0.8173], ["Zn", "1a", 0.701, 0.0471, 0.8123], ["Zn", "1a", 0.7562, 0.6412, 0.4349], ["Zn", "1a", 0.7611, 0.1413, 0.4315], ["In", "1a", 0.061, 0.5842, 0.6258], ["In", "1a", 0.126, 0.6946, 0.2216], ["In", "1a", 0.1321, 0.1923, 0.2179], ["In", "1a", 0.2029, 0.2886, 0.8136], ["In", "1a", 0.5002, 0.7478, 1.0002], ["In", "1a", 0.5611, 0.8534, 0.6311], ["In", "1a", 0.6303, 0.4409, 0.2228], ["In", "1a", 0.6325, 0.9461, 0.2189], ["O", "1a", 0.0258, 0.0299, 0.8182], ["O", "1a", 0.031, 0.5566, 0.7855], ["O", "1a", 0.0887, 0.6281, 0.4737], ["O", "1a", 0.0873, 0.1336, 0.4677], ["O", "1a", 0.1611, 0.7468, 0.9673], ["O", "1a", 0.1743, 0.2596, 0.9685], ["O", "1a", 0.2102, 0.853, 0.6413], ["O", "1a", 0.2365, 0.318, 0.6514], ["O", "1a", 0.2832, 0.4263, 0.2924], ["O", "1a", 0.286, 0.9247, 0.2941], ["O", "1a", 0.4762, 0.7104, 0.1472], ["O", "1a", 0.4776, 0.214, 0.144], ["O", "1a", 0.5307, 0.7997, 0.796], ["O", "1a", 0.5497, 0.2984, 0.8111], ["O", "1a", 0.5856, 0.38, 0.4685], ["O", "1a", 0.5874, 0.8835, 0.4761], ["O", "1a", 0.6736, 0.0131, 0.9688], ["O", "1a", 0.6848, 0.5021, 0.9657], ["O", "1a", 0.7087, 0.5777, 0.6396], ["O", "1a", 0.7393, 0.1047, 0.6496], ["O", "1a", 0.7814, 0.6776, 0.2956], ["O", "1a", 0.786, 0.1729, 0.2932], ["O", "1a", 0.9738, 0.4625, 0.1477], ["O", "1a", 0.9788, 0.9605, 0.1428]], "relaxed_in": "r²SCAN", "starting_structure": "a calculated one from the Materials Project"}, "ground_state": {"method": "r²SCAN", "program": "dft", "energy_above_hull_meV_per_atom": 42, "magnetic_order": "none"}, "notes_on_the_results": {"notes": ["r²SCAN's gap with the coupling, 1.18 eV, is well under HSE06's with spin–orbit coupling, 2.39, which can make the spin splittings many times too large.", "Without the coupling, neither edge is a threefold level that lies clear of the other bands, so no split-off energy is given.", "Spins at the valence edge: the band's two branches lie within 1 meV of each other. Near the zone-boundary point k = (0, 0, 0.5) they part by 2αk, with a linear coefficient α of 0.05 eV Å roughly along [3 1 0] and next to nothing across it. The spins keep mostly to one axis, roughly along [1 1 −3]. Their component along it makes up 100% of their squared length, with each direction of k weighted by its splitting squared. Rashba's pattern makes up 50% of the spins' squared length, with the same weights.", "Spins at the conduction edge: the band's two branches lie within 1 meV of each other. Near Γ they have no splitting that is linear in k, or one with a coefficient under 0.05 eV Å."]}, "run_times": {"this_property": ["r²SCAN+SOC single point with band energies (44 atoms, 24 k-points, with a search for the band edges over many further k-points): 5.0 min on 16 vCPUs (AMD EPYC)."]}}